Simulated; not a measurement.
{"formula": "CaCoCuGe2", "space_group": "I-4m2", "property": "orbital make-up of the electronic states", "method": {"name": "r²SCAN, with Löwdin's projections of the states", "program": "our DFT code", "known_error": "In our tests on 61 crystals, our DFT code and VASP agreed within 0.05 eV on a centre and 1 point on a share nine times in ten, but another choice of orbitals often changes a share by 10 to 60% of itself, and typically moves a centre by 0.1 eV, or by 0.3 for an early metal's d and 0.7 for a metal's p."}, "notes": ["Our DFT code projects the states on free atoms' orbitals, made orthogonal by Löwdin's method, and our own script averages over energy, so counts and shares are approximate.", "A shell's centre is the mean energy of the middle 80% of its filled states, over all its element's atoms, and its marks are the means around their 10% and 90% points. Its count includes its share of the bonds, so a formally empty shell has one too.", "Energies are from the Fermi level, and states are counted down to −12 eV, or −17 for Ge 4s and Ge 4p. A shell may have gaps between its marks, so its centre is a mean and needn't be a level. Weight in a distant band can pull a mark far out, and the centre too.", "Densities of states are of both spins, and are converged to about 5%, except beside narrow peaks and in dips. Those at the Fermi level are averaged over about 0.1 eV, so beside a steep edge they take in its tail.", "The rest of the states lies in shells that aren't named, such as most elements' outer s, or in no orbital, as between the atoms. Most metals' empty p shells aren't projected on, so their neighbours' counts and shares take in part of that weight.", "The empty d shell of Ca is projected on for the shares, and not for the counts.", "The d shell of Ca is wide enough to take in part of the neighbours' states, so its weight at the Fermi level can be too high.", "The remaining notes are on the crystal's structure and ground state.", "r²SCAN puts the magnetic metals Cr, Fe and Co too low in energy beside many of their compounds, so one that has been made can seem unstable, most of all where that element is among its competing phases.", "r²SCAN can give a metal moments that are too large, or that the real one lacks, and can choose the wrong order."], "values": {"filled_shells": {"Co 3d": {"electrons_per_atom": 7.9, "centre_eV": -2.22, "lower_mark_eV": -3.9, "upper_mark_eV": -0.7}, "Cu 3d": {"electrons_per_atom": 9.7, "centre_eV": -3.64, "lower_mark_eV": -4.5, "upper_mark_eV": -2.4}, "Ge 4s": {"electrons_per_atom": 1.5, "centre_eV": -9.05, "lower_mark_eV": -10.8, "upper_mark_eV": -3.7}, "Ge 4p": {"electrons_per_atom": 3.5, "centre_eV": -3.21, "lower_mark_eV": -6.1, "upper_mark_eV": -0.8}}, "states_at_the_fermi_level_per_eV_per_atom": 0.46, "mean_states_per_eV_per_atom_in_ranges_from_the_fermi_level": {"−1.5 to 0 eV": 0.64, "−0.3 to 0 eV": 0.46, "0 to 0.3 eV": 0.42, "0 to 1.5 eV": 0.42}, "shares_at_the_fermi_level_percent": {"Co 3d": 47, "Ge 4p": 25, "Ca 3d": 11, "Cu 3d": 5, "Ge 4s": 3, "the rest": 8}, "states_at_the_fermi_level_per_eV_per_atom_of_its_element": {"Ca 3d": 0.26, "Co 3d": 1.08, "Cu 3d": 0.12, "Ge 4s": 0.034, "Ge 4p": 0.29}}, "structure": {"cell": {"a": 4.063, "c": 10.227}, "sites": [["Ca", "2a", 0, 0, 0], ["Co", "2c", 0, 0.5, 0.25], ["Cu", "2d", 0, 0.5, 0.75], ["Ge", "4e", 0, 0, 0.3741]], "relaxed_in": "r²SCAN", "starting_structure": "a calculated one from the Alexandria database"}, "ground_state": {"method": "r²SCAN", "program": "our DFT code", "energy_above_hull_meV_per_atom": 24, "magnetic_order": "antiferromagnetic"}, "notes_on_the_results": {"notes": ["Within 1.5 eV of the Fermi level the density of states, per eV and atom and averaged over about 0.1 eV, is highest (1.02) at −1.10 eV. Within 1.5 eV of the Fermi level it is lowest (0.25) at the upper end of that range."]}, "run_times": {"this_property": ["Our DFT code, r²SCAN single point with density of states, 2 runs (10 atoms, 294 k-points, 2,028-point k-mesh for the density of states, spin-polarised): 2.3 to 3.4 min each on 16 vCPUs (AMD EPYC).", "Of these, the runs added for the analysis of the shells (methods run: r²SCAN) used 37 vCPU-minutes.", "Of these, the runs added for the analysis of the Fermi level (methods run: r²SCAN) used 54 vCPU-minutes.", "A calculation may also rest on runs that weren't added for it."]}}